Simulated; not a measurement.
{"formula": "Pb3(AsO4)Br3", "space_group": "R3m", "property": "refractive index and optical absorption", "method": {"name": "r²SCAN with spin–orbit coupling, by independent particles, with the shift that would give HSE06's gap without the coupling, and without excitons, local fields or phonons", "program": "dft", "known_error": "In our tests it missed 15 measured gaps of compounds of Tl, Pb or Bi by 0.4 eV on average, mostly too low, and eight refractive indices were 4% too high."}, "notes": ["Each transition is smeared by 0.1 eV, which limits how well an onset is placed.", "Local fields, which are strong in a molecule or a molecular ion, would lower the index most along its bonds, and can halve the birefringence.", "In our tests on five halides of Tl or Pb, HSE06's gap with the coupling was 0.4 to 1.0 eV narrower than the measured one.", "The remaining notes are on the crystal's structure and ground state.", "The gap in r²SCAN+rVV10 is typically 20 to 30% too narrow, by our tests.", "With spin–orbit coupling a gap in r²SCAN+rVV10 is usually too narrow, so it needn't be nearer the real one than the gap without."], "values": {"refractive_index_at_long_wavelengths": 2.05, "electronic_permittivity": 4.2, "refractive_index_at_589_nm": 2.14, "refractive_index_at_589_nm_by_polarisation": {"across c": 2.18, "along c": 2.04}, "birefringence_at_long_wavelengths": 0.114, "birefringence_at_589_nm": 0.142, "abbe_number": 16, "onset_of_direct_absorption_at_1_per_μm_eV": 3.89, "onset_above_band_gap_eV": 0.08, "onset_of_direct_absorption_at_10_per_μm_eV": 4.18, "direct_absorption_at_589_nm_per_μm": 0, "efficiency_of_an_ideal_solar_cell_0.5_μm_thick_by_direct_absorption_percent": 0.1}, "structure": {"cell": {"a": 14.531, "c": 4.674}, "sites": [["Pb", "9b", 0.1004, 0.8996, 0], ["As", "3a", 0, 0, 0.4568], ["O", "3a", 0, 0, 0.0863], ["O", "9b", 0.065, 0.935, 0.5401], ["Br", "9b", 0.1984, 0.8016, 0.5953]], "relaxed_in": "r²SCAN+rVV10", "starting_structure": "a calculated one, made by putting other elements into a structure from the Materials Project or the Crystallography Open Database and relaxing it with the learned potential PET-OMat"}, "ground_state": {"method": "r²SCAN+rVV10", "program": "dft", "energy_above_hull_meV_per_atom": 37, "magnetic_order": "none"}, "notes_on_the_results": {"notes": ["Every transition is moved up by 0.57 eV, which without the coupling would make the least direct gap 4.65 eV, as in HSE06. The coupling narrows r²SCAN's least direct gap by 0.77 eV, to 3.31 eV, which the shift makes 3.89 eV. It narrows r²SCAN's band gap by 0.72 eV, and the same change turns the 4.54 eV in HSE06 into 3.81 eV.", "The polarisations' onsets lie close together: their spread, from where one reaches 1 per μm to where all do, is 0.01 eV.", "Up to 11 eV, the mean ε₂, smoothed by 0.1 eV, has peaks of 4.9 at 4.5 eV, 5.5 at 5.2 eV, 5.2 at 6.7 eV and 2.6 at 9.5 eV.", "Without the coupling, by the same functional and shift, absorption would reach 1 per μm at 4.65 eV, which is 0.11 eV above its band gap of 4.54 eV; the index at 589 nm would be 2.08; the Abbe number would be 20.3; a film's efficiency would be 0.0%."]}, "run_times": {"this_property": ["r²SCAN single point, 2 runs (11 atoms): 6 s (45 k-points) and 12 s (160 k-points) on 4 vCPUs.", "r²SCAN single point with band energies, 3 runs (11 atoms, 45 k-points): from 12 s (bands at 34 k-points) to 13 s (bands at 56 k-points) on 4 vCPUs (AMD EPYC), summing to 38 s.", "HSE06 single point with band energies (11 atoms, 20 k-points, bands at 7 k-points): 42 s on 16 vCPUs (Intel Xeon).", "r²SCAN+SOC single point with band energies (11 atoms, 45 k-points, with a search for the band edges over many further k-points): 11 s on 16 vCPUs (Intel Xeon).", "r²SCAN+SOC single point with independent-particle optics (11 atoms, 54 k-points, 3,456-point k-mesh for the optics, 206 bands): 11 min on 16 vCPUs (Intel Xeon).", "r²SCAN single point with independent-particle optics (11 atoms, 54 k-points, 3,456-point k-mesh for the optics, 103 bands): 78 s on 16 vCPUs (AMD EPYC).", "r²SCAN single point with independent-particle optics (11 atoms, 56 k-points, 103 bands, k·p interpolation between the k-points): 27 s on 4 vCPUs (AMD EPYC).", "Together these used 3.7 vCPU-hours."]}}